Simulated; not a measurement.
{"formula": "Fe2CoGe", "space_group": "F-43m", "property": "orbital make-up of the electronic states", "method": {"name": "r²SCAN, with Löwdin's projections of the states", "program": "our DFT code", "known_error": "In our tests on 61 crystals, our DFT code and VASP agreed within 0.05 eV on a centre and 1 point on a share nine times in ten, but another choice of orbitals often changes a share by 10 to 60% of itself, and typically moves a centre by 0.1 eV, or by 0.3 for an early metal's d and 0.7 for a metal's p."}, "notes": ["Our DFT code projects the states on free atoms' orbitals, made orthogonal by Löwdin's method, and our own script averages over energy, so counts and shares are approximate.", "A shell's centre is the mean energy of the middle 80% of its filled states, over all its element's atoms, and its marks are the means around their 10% and 90% points. Its count includes its share of the bonds, so a formally empty shell has one too.", "Energies are from the Fermi level, and states are counted down to −12 eV, or −17 for Ge 4s and Ge 4p. A shell may have gaps between its marks, so its centre is a mean and needn't be a level. Weight in a distant band can pull a mark far out, and the centre too.", "Densities of states are of both spins, and are converged to about 5%, except beside narrow peaks and in dips. Those at the Fermi level are averaged over about 0.1 eV, so beside a steep edge they take in its tail.", "The rest of the states lies in shells that aren't named, such as most elements' outer s, or in no orbital, as between the atoms. Most metals' empty p shells aren't projected on, so their neighbours' counts and shares take in part of that weight.", "The remaining notes are on the crystal's structure and ground state.", "r²SCAN puts the magnetic metals Cr, Fe and Co too low in energy beside many of their compounds, so one that has been made can seem unstable, most of all where that element is among its competing phases.", "r²SCAN can give a metal moments that are too large, or that the real one lacks, and can choose the wrong order."], "values": {"filled_shells": {"Fe 3d": {"electrons_per_atom": 6.8, "centre_eV": -2.56, "lower_mark_eV": -4.8, "upper_mark_eV": -0.7}, "Co 3d": {"electrons_per_atom": 7.9, "centre_eV": -2.25, "lower_mark_eV": -4.4, "upper_mark_eV": -0.7}, "Ge 4s": {"electrons_per_atom": 1.4, "centre_eV": -10.21, "lower_mark_eV": -11.6, "upper_mark_eV": -5.6}, "Ge 4p": {"electrons_per_atom": 3.3, "centre_eV": -4.76, "lower_mark_eV": -6.9, "upper_mark_eV": -1.8}}, "states_at_the_fermi_level_per_eV_per_atom": 0.67, "mean_states_per_eV_per_atom_in_ranges_from_the_fermi_level": {"−1.5 to 0 eV": 1.01, "−0.3 to 0 eV": 0.79, "0 to 0.3 eV": 0.52, "0 to 1.5 eV": 0.58}, "shares_at_the_fermi_level_percent": {"Fe 3d": 49, "Co 3d": 35, "Ge 4p": 8, "Ge 4s": 1, "the rest": 6}, "states_at_the_fermi_level_per_eV_per_atom_of_its_element": {"Fe 3d": 0.67, "Co 3d": 0.95, "Ge 4s": 0.028, "Ge 4p": 0.21}}, "structure": {"cell": {"a": 5.692}, "sites": [["Fe", "4a", 0, 0, 0], ["Fe", "4c", 0.25, 0.25, 0.25], ["Co", "4b", 0.5, 0.5, 0.5], ["Ge", "4d", 0.75, 0.75, 0.75]], "relaxed_in": "r²SCAN", "starting_structure": "a calculated one from the Materials Cloud three-dimensional crystals database, as copied in the data set Massive Atomic Diversity"}, "ground_state": {"method": "r²SCAN", "program": "our DFT code", "energy_above_hull_meV_per_atom": 47, "magnetic_order": "ferromagnetic"}, "notes_on_the_results": {"notes": ["Within 1.5 eV of the Fermi level the density of states, per eV and atom and averaged over about 0.1 eV, is highest (1.82) at the lower end of that range. Within 1.5 eV of the Fermi level it is lowest (0.17) at +0.65 eV."]}, "run_times": {"this_property": ["Our DFT code, r²SCAN single point with density of states (4 atoms, 11×11×11 k-mesh, 20×20×20 k-mesh for the density of states, spin-polarised): 62 s on 4 vCPUs (Intel Xeon)."]}}